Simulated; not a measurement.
{"formula": "CaMn2C2", "space_group": "I4/mmm", "property": "electric field gradients and quadrupole couplings", "method": {"name": "r²SCAN", "program": "dft", "known_error": "In our tests on 74 crystals, none a known magnet or with a U, 83 quadrupole couplings lay typically 10% from the measured ones, but small ones can be far off, and in four salts with nearly degenerate d orbitals Fe's Mössbauer splittings were mostly 1.6 to 3 times too large."}, "notes": ["The gradients are for atoms at rest. Vzz is the tensor's principal value of largest size. A coupling is the size of eQVzz/h, for the isotope's tabulated quadrupole moment Q (Stone, IAEA, INDC(NDS)-0833, 2021).", "The gradients are those of the magnetic state, whose order, uneven filling of the orbitals or slight distortion can give a site a gradient or an asymmetry that the structure's symmetry forbids. Where it makes a site's atoms differ, the largest is given. An NQR line leaves out the hyperfine field of that order, which would split it.", "The remaining notes are on the crystal's structure and ground state.", "r²SCAN can give a metal moments that are too large, or that the real one lacks, and can choose the wrong order."], "caution": "Some of these results are doubtful; see the notes after them.", "values": {"sites": {"Ca": {"Vzz_1e21_V_per_m2": -2.6, "asymmetry": 0.0, "isotope": "43Ca", "quadrupole_coupling_size_MHz": 2.56, "highest_NQR_line_MHz": 0.549}, "Mn": {"Vzz_1e21_V_per_m2": 5.93, "asymmetry": 0.0, "Vzz_axis": "along c", "isotope": "55Mn", "quadrupole_coupling_size_MHz": 47.3, "highest_NQR_line_MHz": 14.2}, "C": {"Vzz_1e21_V_per_m2": 0.91, "asymmetry": 0.0}}}, "structure": {"cell": {"a": 3.437, "c": 10.532}, "sites": [["Ca", "2a", 0, 0, 0], ["Mn", "4d", 0, 0.5, 0.25], ["C", "4e", 0, 0, 0.3434]], "relaxed_in": "r²SCAN", "starting_structure": "a calculated one from the Open Quantum Materials Database"}, "ground_state": {"method": "r²SCAN", "program": "dft", "energy_above_hull_meV_per_atom": 90, "magnetic_order": "antiferromagnetic"}, "notes_on_the_results": {"notes": ["By Löwdin's projections, Mn's d orbitals hold 5.76 electrons, and dxy + dx²−y² − (dxz + dyz)/2 − dz² is −0.01, with z along the axis of Vzz. These counts move charge from anions to cations, so they compare only between sites with like neighbours, and to about 0.03 electron. A positive imbalance makes Vzz more positive, but uneven p orbitals, which aren't counted, often outweigh it.", "At Ca and C, a coarser mesh of k-points may change the gradient by up to a quarter, or by 0.04 × 10²¹ V/m² where it is small.", "The remaining notes are on the crystal's structure and ground state.", "Another structure of this formula, one from Alexandria in space group Fddd, lies 19 meV per atom below the crystal."]}, "run_times": {"this_property": ["r²SCAN single point with electric field gradients, 2 runs (10 atoms, spin-polarised): 32 s (1,452 k-points) and 88 s (3,240 k-points) on 16 vCPUs (Intel Xeon).", "r²SCAN single point (10 atoms, 784 k-points, spin-polarised): 27 s on 16 vCPUs (Intel Xeon).", "Together these used 39 vCPU-minutes."]}}